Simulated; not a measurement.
{"formula": "Sc5Pd6Al", "space_group": "Immm", "property": "optical response and colour of a metal", "method": {"name": "r²SCAN", "program": "dft", "known_error": "In our tests on 21 metals, its reflectance near 633 nm missed the measured one by 4 percentage points in the median, but by 19 to 28 in copper, TiN and AuAl₂, and in an earlier test by 38 in VN."}, "notes": ["The spectrum is that of independent particles, without local fields or spin–orbit coupling. The free electrons' damping isn't calculated, but taken as 0.1 eV. The transitions between bands are smeared by 0.1 eV, and their lifetimes, which would smooth peaks and dips, are left out.", "A reflectance is a flat surface's at normal incidence, and the colour is that of its mirror reflection in daylight. They and ε are means over polarisations. The film is free-standing and has that mean ε, and the sunlight is AM1.5G. The sphere is far smaller than the wavelength, and a value for a range is a mean over photon energy. The dip is the lowest clear local minimum from 390 to 750 nm, and its place is only rough.", "The lowest plasmon is taken as the first energy at which ε₁ rises through zero with an ε₂ under 2, or under 5 if that zero is sharp. The strongest peak of energy loss can lie far higher. Over 8 eV ε₁ often grazes zero, so the plasmon can be many eV wide, and another zero could have counted. Its energy hasn't been tested against measurement."], "structure": {"cell": {"a": 4.609, "b": 6.499, "c": 13.812}, "sites": [["Sc", "2a", 0, 0, 0], ["Sc", "4i", 0, 0, 0.3366], ["Sc", "4j", 0.5, 0, 0.168], ["Pd", "4h", 0, 0.2473, 0.5], ["Pd", "8l", 0, 0.2549, 0.1624], ["Al", "2d", 0.5, 0, 0.5]], "relaxed_in": "r²SCAN", "starting_structure": "a calculated one from the Alexandria database"}, "values": {"unscreened_plasma_energy_of_free_electrons_eV": 4.84, "least_unscreened_plasma_energy_over_polarisations_eV": 4.3, "polarisation_of_plasmon_and_onset": "along b", "lowest_plasmon_eV": 11.72, "interband_onset_eV": null, "reflectance_percent": {"450 nm": 28, "550 nm": 38, "633 nm": 54, "650 nm": 58}, "permittivity_at_633_nm": {"ε1": -4.1, "ε2": 5.6}, "dip_in_reflectance": {"wavelength_nm": 410, "reflectance_percent": 26}, "interband_ε2": {"0.5 eV": 103, "0.75 eV": 35, "1 eV": 18, "1.25 eV": 9.9, "1.5 eV": 6.8, "2 eV": 5.5, "3 eV": 5.5, "5 eV": 14}, "plasmonic_quality_−ε1/ε2_at_633_nm": 0.72, "colour_CIELAB": {"L*": 69, "a*": 8, "b*": 16, "C*": 18}, "sunlight_absorbed_by_an_opaque_piece_percent": 37, "daylight_through_a_10_nm_film_percent": 55, "width_of_hyperbolic_range_eV": 0.0, "absorption_of_a_small_sphere_in_water_um2_per_um3": {"400 to 700 nm": 30, "700 to 1350 nm": 5.8}, "mean_interband_ε2_from_800_to_2500_nm": 26}, "ground_state": {"method": "r²SCAN", "program": "dft", "energy_above_hull_meV_per_atom": 24, "magnetic_order": "none"}, "notes_on_the_results": {"notes": ["The free electrons' plasma energy is 4.84 eV (4.5 along a, 5.6 along b and 4.3 along c). The plasmon is given for light polarised along b, where the crystal conducts best. That polarisation's ε₁ first rises through zero at 2.46 eV, but with an ε₂ of 5.8 that is too damped to count as a plasmon. The lowest zero that is sharp, or has little loss, is the plasmon at 11.72 eV.", "Up to 8 eV, the mean ε₂ of the transitions between bands has a local peak of 16 at 4.8 eV. For light polarised along b, the ε₂ of the transitions between bands is already over 1 at 0.3 eV, the lowest energy that is looked at, so no onset is given. A clear window, in which it stays under 1 just above the plasmon, is looked for only where the plasmon lies under 5 eV.", "Between 0.5 and 5 eV, a small sphere of it in water absorbs with its most prominent peak at 2.00 eV, where its cross-section for each volume is 37 μm² per μm³ and ε is −3.3 + 5.6i for the polarisation that absorbs most. The sphere's plasmon needs ε₁ near −3.5 and a small ε₂.", "From 2.32 eV to 2.45 eV, ε₁ is negative for one polarisation and positive for another. But to count as hyperbolic it has to be larger in size than ε₂ in both, and no such range is 0.05 eV wide. Within that stretch it comes nearest at 2.38 eV, where ε is 0.48 + 5.8i along a, −0.45 + 6.0i along b and −0.23 + 5.9i along c."]}, "run_times": {"this_property": ["r²SCAN single point with independent-particle optics (12 atoms, 320 k-points, 160-point k-mesh for the optics, 203 bands, k·p interpolation between the k-points): 3.0 min on 4 vCPUs (AMD EPYC)."]}}